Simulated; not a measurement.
{"formula": "(NH4)2Mo4O13", "space_group": "P-1", "property": "spin–orbit splittings at the band edges", "method": {"name": "r²SCAN with spin–orbit coupling", "program": "dft", "known_error": "In our tests on 11 semiconductors with no atom heavier than tellurium, r²SCAN's split-off energies were typically 5% under the measured ones (in Carrier and Wei, arXiv:cond-mat/0403409), while its gaps are usually too narrow, and its spin splittings have had only one test against measurement (Sakano et al., arXiv:1205.3005)."}, "notes": ["The bands, and so the gap, were made self-consistent with spin–orbit coupling, with no atom moved.", "The crystal has an inversion, which with time reversal keeps every level twofold, so no band's spins are split.", "Coordinates of k are in the reciprocal axes of the conventional cell.", "The remaining notes are on the crystal's structure and ground state.", "In a wide-gap oxide of Ti, V, Nb, Ta, Mo or W, the gap in r²SCAN+rVV10 is typically 0 to 15% below the measured edge of absorption, by our tests."], "structure": {"cell": {"a": 8.222, "b": 8.239, "c": 10.104, "alpha": 104.18, "beta": 105.66, "gamma": 109.33}, "sites": [["N", "2i", 0.1268, 0.0743, 0.3178], ["N", "2i", 0.1825, 0.6439, 0.4206], ["H", "2i", 0.0522, 0.1392, 0.2723], ["H", "2i", 0.1125, 0.0756, 0.4152], ["H", "2i", 0.0797, 0.9409, 0.2475], ["H", "2i", 0.0861, 0.6116, 0.3182], ["H", "2i", 0.1485, 0.5327, 0.4531], ["H", "2i", 0.1824, 0.7557, 0.4934], ["H", "2i", 0.265, 0.146, 0.3361], ["H", "2i", 0.3125, 0.675, 0.4155], ["Mo", "2i", 0.2716, 0.4587, 0.9633], ["Mo", "2i", 0.2732, 0.854, 0.9504], ["Mo", "2i", 0.4188, 0.5071, 0.7047], ["Mo", "2i", 0.4404, 0.1181, 0.7236], ["O", "2i", 0.044, 0.3356, 0.8422], ["O", "2i", 0.0761, 0.7301, 0.7912], ["O", "2i", 0.1922, 0.3853, 0.5758], ["O", "2i", 0.2084, 0.9875, 0.6093], ["O", "2i", 0.2126, 0.9961, 0.0578], ["O", "2i", 0.2795, 0.6962, 0.07], ["O", "2i", 0.2928, 0.3801, 0.1088], ["O", "2i", 0.3738, 0.6422, 0.8589], ["O", "2i", 0.3978, 0.3494, 0.8662], ["O", "2i", 0.4294, 0.0192, 0.8825], ["O", "2i", 0.4434, 0.9891, 0.3497], ["O", "2i", 0.4774, 0.3382, 0.3651], ["O", "2i", 0.4968, 0.6854, 0.3462]], "relaxed_in": "r²SCAN+rVV10", "starting_structure": "a measured one from the Crystallography Open Database"}, "values": {"r²SCAN_gap_without_the_coupling_eV": 3.53, "r²SCAN_gap_with_the_coupling_eV": 3.52, "valence_top_at": "Γ", "conduction_bottom_at": "near k = (−0.12, 0.31, 0.33)", "valence_spin_splitting_meV": 0, "valence_spin_splitting_coefficient_α_eV_Å": 0, "conduction_spin_splitting_meV": 0, "conduction_spin_splitting_coefficient_α_eV_Å": 0}, "ground_state": {"method": "r²SCAN+rVV10", "program": "dft", "energy_above_hull_meV_per_atom": 0, "magnetic_order": "none"}, "notes_on_the_results": {"notes": ["Without the coupling, neither edge is a threefold level that lies clear of the other bands, so no split-off energy is given."]}, "run_times": {"this_property": ["r²SCAN single point, 2 runs (54 atoms): 10 s (18 k-points) and 29 s (80 k-points) on 16 vCPUs (AMD EPYC).", "r²SCAN single point with band energies, 3 runs (54 atoms, 18 k-points): from 18 s (bands at 31 k-points) to 34 s (bands at 97 k-points) on 16 vCPUs (AMD EPYC), summing to 72 s.", "r²SCAN+SOC single point with band energies (54 atoms, 18 k-points, with a search for the band edges over many further k-points): 39 s on 16 vCPUs (AMD EPYC).", "Together these used 40 vCPU-minutes."]}}